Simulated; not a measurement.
{"material": "amorphous Ti₅₀Zr₅₀", "nominal_atomic_percent": {"Ti": 50.0, "Zr": 50.0}, "how_its_cells_were_made": "The learned potential PET-MAD-S 1.6 cooled 6 melts of about 100 atoms (starting temperature 1700 to 1800 K) at 14 to 120 K/ps, with its pressure corrected to DFT's, to 45% of their starting temperature, and then to 300 K in a few ps. VASP, in r²SCAN at one k-point, without spin, then relaxed each glass's atoms and volume at 0 K. So fast a quench leaves more disorder than a real glass has, and the composition may really crystallise or unmix.", "cells": 4, "density": {"method": "The volume that VASP's r²SCAN gave after the learned potential's quench.", "known_error": "Against 31 measured amorphous metals it was 3% high on average, and its root-mean-square error in a change was 9%.", "g_per_cm3": 5.68}, "resistivity": {"method": "Calculated by the Kubo–Greenwood formula, in r²SCAN without spin, by our plane-wave PAW DFT code, at 500 eV on a shifted 3×3×3 mesh. The formula's delta function is broadened to a half-width of 0.1 eV at 1/e of its height. The cells' conductivities are averaged over the axes and then over the cells. The structure is VASP's relaxed one, with no thermal motion, so the temperature enters only by the Fermi function. Spin–orbit coupling, localisation beyond the cell, and a real sample's impurities, voids and surfaces are left out.", "known_error": "It narrowly missed our bar on 93 measured amorphous metals with under 40% of Mn, Fe and Co. It was about 10% low on average, and the root-mean-square error of the logarithm was 26% (32% among films), against 53% for one constant. By a split made afterwards, the 71 that are based on transition metals give 21% against 28%, with 83% of clearly different pairs in the right order, where our bar is 85%. All ten that measure over 300 µΩ cm came out at 0.4 to 0.7 of that. Only one of the 93 held nitrogen, and none was a boride or phosphide of an early transition metal.", "numerical_tests": "In tests on other cells, a 4×4×4 mesh moved seven resistivities by −2 to +7%. In PBEsol, 200 atoms moved three glasses' by about 1%, and raised a better conductor's by 19%. Our own sum on VASP's matrix elements agreed within 3% in three cells, in r²SCAN and PBEsol.", "cautions": ["Some of these results are doubtful; see the notes after them."], "at_300_k_microohm_cm": 162.0, "its_standard_error_over_the_cells": 4.0, "by_cell_microohm_cm": {"1": 153.0, "2": 171.0, "3": 166.0, "4": 159.0}, "at_other_broadenings_microohm_cm": {"0.05 eV": 164.0, "0.2 eV": 157.0, "0.4 eV": 150.0}, "notes_on_the_results": {"cautions": ["In cells 2 and 3, the program found no broadening at which the conductivity is level at 300 K.", "Among the checked alloys that were calculated at 100 to 200 µΩ cm, one constant did as well as this method (22%), so a small difference from another such alloy may not be real."]}}, "thermal_conductivity": {"method": "The electrons' part is from the same Kubo–Greenwood sums, in r²SCAN without spin, by our plane-wave PAW DFT code. The vibrations' part is by the harmonic theory of Allen and Feldman, in r²SCAN without spin, by our plane-wave PAW DFT code. That relaxed the atoms of cells 1 and 2 again, and found the force constants by perturbation theory, at 500 eV and Γ with the levels smeared by 0.2 eV. They were interpolated to 4×4×4 wavevectors, and the theory's delta function was given a standard deviation of 0.5 to 0.51 meV. The structure is frozen at every temperature. Anharmonicity and the long free paths of sound waves are left out.", "known_error": "It failed our check on 17 totals from laboratories, with a root-mean-square error of the logarithm of 44%, against 42% for a guess from one resistivity for all. Without one paper's three Fe–Sn films, whose values are indirect, those are 27 and 39%. By a split made afterwards, the seven non-magnetic ones, all bulk glasses of Zr or Pd, give 9 and 15%, but are too few to judge by. The electrons' part has the resistivity's error. In five non-magnetic glasses the vibrations' part was 0.4 to 0.8 of what the measured total leaves after the Wiedemann–Franz law. Only room temperature was compared.", "cautions": ["Some of these results are doubtful; see the notes after them."], "total_at_300_k_w_per_m_k": 5.2, "electrons_part_at_300_k_w_per_m_k": 4.54, "their_lorenz_number_v2_per_k2": 2.45e-08, "vibrations_part_at_300_k_w_per_m_k": 0.66, "total_by_temperature_w_per_m_k": {"100 K": 2.03, "150 K": 2.86, "200 K": 3.65, "250 K": 4.42, "300 K": 5.2, "400 K": 6.76, "500 K": 8.37, "600 K": 10.0}, "notes_on_the_results": {"cautions": ["In cell 2, some interpolated modes away from Γ are imaginary, and are left out."]}}, "thermopower": {"method": "The same Kubo–Greenwood sums, in r²SCAN without spin, by our plane-wave PAW DFT code.", "known_error": "It isn't converged in the mesh or the broadening, and halving or doubling that flipped its sign in about a third of 270 alloys. In three papers' nine glasses, eight of them based on Ca or Ga, its sign was right, and its root-mean-square error was 4 µV/K, against 6 for guessing zero. It didn't follow their changes with composition.", "at_300_k_microvolt_per_k": 1.8, "its_standard_error_over_the_cells": 0.6, "at_other_broadenings_microvolt_per_k": {"0.05 eV": 2.7, "0.2 eV": 1.2}}, "density_of_states": {"method": "Our sums over the same levels, in r²SCAN without spin, by our plane-wave PAW DFT code, each broadened by exp(−x²/s²) with s = 0.15 eV, and counting both spins.", "known_error": "It wasn't checked against measurements. A measured Sommerfeld coefficient is larger than the bare one, by the electrons' coupling to vibrations and spins.", "at_the_fermi_level_per_ev_and_atom": 1.2, "bare_sommerfeld_coefficient_mj_per_k2_and_mole_of_atoms": 2.9, "by_depth_below_the_fermi_level_per_ev_and_atom": {"0.5 eV": 1.5, "1 eV": 1.43, "1.5 eV": 1.19, "2 eV": 0.99, "2.5 eV": 1.08, "3 eV": 0.43, "3.5 eV": 0.29, "4 eV": 0.17, "4.5 eV": 0.11, "5 eV": 0.1, "5.5 eV": 0.06, "6 eV": 0.01, "6.5 eV": 0.0, "7 eV": 0.0, "7.5 eV": 0.0, "8 eV": 0.0}}, "thermodynamics": {"method": "Our harmonic sums over the modes of cells 1 and 2, in r²SCAN without spin, by our plane-wave PAW DFT code, at constant volume and with no part for electrons or spins.", "known_error": "They weren't checked against measurements. They leave out anharmonicity, expansion, the glass transition and the configurational entropy.", "heat_capacity_j_per_g_k": {"100 K": 0.24, "150 K": 0.295, "200 K": 0.32, "250 K": 0.333, "300 K": 0.34, "400 K": 0.348, "500 K": 0.352, "600 K": 0.354}, "vibrational_entropy_at_300_k_j_per_k_and_mole_of_atoms": 35.9, "zero_point_energy_mev_per_atom": 28.6}, "notes_on_the_results": {"remarks": ["3 of the 6 melts showed Bragg peaks at first, and ended amorphous only when cooled again, faster.", "2 of the 6 melts ended with crystallites or stacked layers, and are left out."]}, "run_times": ["r²SCAN ground state and Kubo–Greenwood sums in our DFT code, 4 runs (100 atoms): 365 to 450 s each on 16 vCPUs (AMD EPYC).", "r²SCAN relaxation, perturbation theory and Allen–Feldman sums in our DFT code, 2 runs (100 atoms): 3,622 to 3,782 s each on 16 vCPUs (AMD EPYC)."]}